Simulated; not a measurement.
{"formula": "Ba3SrGe2O8", "space_group": "P-3m1", "property": "phonon spectrum", "method": {"name": "harmonic phonons by finite displacements in r²SCAN", "program": "Our DFT code for the forces and phonopy 4.13 for the interpolation, with our own scripts for the force constants and sums", "known_error": "In our tests of r²SCAN, 11 of 136 crystals with a measured structure had an imaginary mode, and in 7 crystals whose lowest mode was at 20i to 73i cm⁻¹, VASP's lay within 9 cm⁻¹ of it."}, "notes": ["The force constants are from frozen waves at 4 distinct wavevectors, on a superlattice that is at least 11 Å across.", "The LO–TO splitting is from Born charges and ε∞ found by perturbation theory in our DFT code with r²SCAN.", "The optical frequencies at Γ are without the shift of the longitudinal modes.", "The zone's boundary is listed only where a wave doubles the cell.", "The dispersion's lines are in the reciprocal axes of the conventional cell, and run from Γ up to the wave that doubles the primitive cell. A point with * is interpolated, which is least sure for the lowest branches, and can make a real mode imaginary. At ζ = 0 the longitudinal modes have their shift for that direction.", "A negative frequency is an imaginary one.", "The remaining notes are on the crystal's structure and ground state.", "The gap in r²SCAN is typically 20 to 30% too narrow, by our tests."], "caution": "Some of these results are doubtful; see the notes after them.", "structure": {"cell": {"a": 5.999, "c": 7.609}, "sites": [["Ba", "1a", 0, 0, 0], ["Ba", "2d", "1/3", "2/3", 0.3351], ["Sr", "1b", 0, 0, 0.5], ["Ge", "2d", "1/3", "2/3", 0.794], ["O", "2d", "1/3", "2/3", 0.0207], ["O", "6i", 0.1771, 0.8229, 0.7026]], "relaxed_in": "r²SCAN", "starting_structure": "a calculated one from the Alexandria database"}, "values": {"has_imaginary_modes": true, "most_imaginary_frequency_cm-1": -67, "most_imaginary_at": "A", "highest_frequency_cm-1": 875, "optical_frequencies_at_gamma_cm-1": [-62, -62, -44, 45, 50, 50, 77, 77, 79, 79, 92, 92, 99, 100, 143, 146, 146, 179, 179, 203, 224, 277, 277, 282, 282, 328, 328, 342, 349, 349, 408, 712, 712, 718, 718, 768, 790, 805, 820], "highest_longitudinal_frequency_at_gamma_cm-1": 875, "frequencies_at_zone_boundary_cm-1": {"A": [-67, -67, -46, 46, 46, 46, 70, 70, 75, 75, 82, 82, 88, 94, 94, 110, 112, 122, 122, 145, 193, 193, 227, 248, 271, 271, 282, 282, 330, 330, 349, 349, 382, 419, 712, 712, 717, 717, 781, 799, 807, 875], "L": [-45, 38, 53, 56, 66, 73, 75, 75, 77, 81, 88, 101, 111, 128, 129, 136, 143, 150, 151, 176, 180, 187, 190, 212, 264, 271, 285, 321, 334, 335, 345, 351, 385, 403, 712, 717, 733, 760, 764, 795, 814, 825], "M": [-30, -10, 20, 61, 61, 64, 79, 81, 82, 84, 85, 89, 101, 103, 133, 137, 141, 143, 151, 169, 180, 185, 192, 213, 259, 278, 278, 308, 324, 358, 366, 367, 385, 386, 712, 718, 726, 768, 772, 796, 804, 812]}, "dispersion_cm-1": {"(ζ, 0, 0)": {"ζ = 0": [-62, -55, -44, 0, 0, 0, 45, 50, 50, 77, 77, 79, 92, 92, 99, 100, 135, 143, 146, 146, 179, 203, 224, 226, 277, 278, 282, 282, 328, 342, 349, 349, 383, 408, 712, 718, 718, 768, 774, 790, 805, 820], "ζ = 1/4*": [-52, 30, 31, 37, 38, 60, 66, 70, 72, 79, 80, 93, 96, 103, 111, 114, 123, 135, 136, 164, 183, 187, 212, 224, 267, 277, 282, 294, 325, 349, 355, 361, 386, 398, 712, 718, 722, 768, 773, 792, 805, 816], "ζ = 1/2": [-30, -10, 20, 61, 61, 64, 79, 81, 82, 84, 85, 89, 101, 103, 133, 137, 141, 143, 151, 169, 180, 185, 192, 213, 259, 278, 278, 308, 324, 358, 366, 367, 385, 386, 712, 718, 726, 768, 772, 796, 804, 812]}, "(ζ, ζ, 0)": {"ζ = 0": [-62, -55, -44, 0, 0, 0, 45, 50, 50, 77, 77, 79, 92, 92, 99, 100, 135, 143, 146, 146, 179, 203, 224, 226, 277, 278, 282, 282, 328, 342, 349, 349, 383, 408, 712, 718, 718, 768, 774, 790, 805, 820], "ζ = 1/3*": [-23, -23, 22, 63, 63, 65, 82, 83, 83, 89, 93, 93, 113, 129, 129, 129, 154, 154, 154, 160, 160, 177, 202, 202, 263, 277, 277, 309, 329, 362, 362, 374, 382, 382, 714, 714, 729, 769, 769, 797, 807, 807], "ζ = 1/2": [-30, -10, 20, 61, 61, 64, 79, 81, 82, 84, 85, 89, 101, 103, 133, 137, 141, 143, 151, 169, 180, 185, 192, 213, 259, 278, 278, 308, 324, 358, 366, 367, 385, 386, 712, 718, 726, 768, 772, 796, 804, 812]}, "(0, 0, ζ)": {"ζ = 0": [-62, -62, -44, 0, 0, 0, 45, 50, 50, 77, 77, 79, 79, 92, 92, 99, 104, 146, 146, 169, 179, 179, 203, 271, 277, 277, 282, 282, 328, 328, 349, 349, 403, 408, 712, 712, 718, 718, 788, 790, 805, 875], "ζ = 1/4*": [-65, -65, -45, 30, 30, 46, 54, 62, 62, 76, 76, 80, 80, 93, 93, 107, 112, 134, 134, 153, 187, 187, 217, 261, 274, 274, 282, 282, 329, 329, 349, 349, 390, 416, 712, 712, 718, 718, 783, 797, 805, 875], "ζ = 1/2": [-67, -67, -46, 46, 46, 46, 70, 70, 75, 75, 82, 82, 88, 94, 94, 110, 112, 122, 122, 145, 193, 193, 227, 248, 271, 271, 282, 282, 330, 330, 349, 349, 382, 419, 712, 712, 717, 717, 781, 799, 807, 875]}}, "density_of_states": {"bin_width_cm-1": 50, "percent_of_modes": [5, 22, 15, 9, 4, 8, 7, 8, 1, 0, 0, 0, 0, 0, 8, 6, 5, 0], "percent_imaginary": 3.3}, "mean_frequency_cm-1": null, "zero_point_energy_meV_per_atom": null, "vibrational_entropy_J_per_K_mol_atoms": null, "isochoric_heat_capacity_J_per_K_mol_atoms": null}, "ground_state": {"method": "r²SCAN", "program": "our DFT code", "energy_above_hull_meV_per_atom": 36, "magnetic_order": "none"}, "notes_on_the_results": {"notes": ["There are imaginary modes at 4 of the 4 wavevectors that were calculated. The lowest calculated mode is 67i cm⁻¹ at A. It has 59% of its kinetic energy on O and 39% on Ba, and moves the atoms mostly perpendicular to c. O moves furthest. So the crystal would distort at 0 K, unless zero-point motion prevents it. Heat can make such a structure stable, which harmonic phonons can't show.", "The sums over the modes don't count as values, since they need every mode to be real. With every imaginary mode, which is 3.3% of all, taken as a real one of the same size, the sums over the zone give a mean frequency of 286 cm⁻¹, a zero-point energy of 53.2 meV per atom, and at 298 K an entropy of 30.1 and a heat capacity of 20.4 J/(K·mol of atoms). The lowest gap in the spectrum runs from 419 to 711 cm⁻¹."]}, "run_times": {"this_property": ["Our DFT code, r²SCAN single point, 15 runs (14 atoms, 4×4×4 k-mesh): 15 to 27 s each on 4 vCPUs (AMD EPYC), summing to 5.6 min.", "Our DFT code, r²SCAN single point, 34 runs (28 atoms, 32 k-points): 11 to 19 s each on 16 vCPUs (AMD EPYC), summing to 7.7 min.", "Our DFT code, r²SCAN DFPT permittivity and Born charges with their ground state (14 atoms, 36 k-points, further k-points of its own for the field's response): 12 s on 16 vCPUs (AMD EPYC).", "phonopy, phonon spectrum and thermal properties from given force constants (14 atoms): 3 s on 4 vCPUs (AMD EPYC).", "phonopy, phonon density of states from given force constants (14 atoms): 2 s on 4 vCPUs (AMD EPYC).", "phonopy, phonon dispersion from given force constants (14 atoms): 2 s on 4 vCPUs (AMD EPYC).", "Together these used 2.5 vCPU-hours."]}}